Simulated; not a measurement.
{"formula": "Y6P3Se2S", "space_group": "C2/m", "property": "optical response and colour of a metal", "method": {"name": "r²SCAN", "program": "dft", "known_error": "In our tests on 21 metals, its reflectance near 633 nm missed the measured one by 4 percentage points in the median, but by 19 to 28 in copper, TiN and AuAl₂, and in an earlier test by 38 in VN."}, "notes": ["The spectrum is that of independent particles, without local fields or spin–orbit coupling. The free electrons' damping isn't calculated, but taken as 0.1 eV. The transitions between bands are smeared by 0.1 eV, and their lifetimes, which would smooth peaks and dips, are left out.", "A reflectance is a flat surface's at normal incidence, and the colour is that of its mirror reflection in daylight. They and ε are means over polarisations. The film is free-standing and has that mean ε, and the sunlight is AM1.5G. The sphere is far smaller than the wavelength, and a value for a range is a mean over photon energy. The dip is the lowest clear local minimum from 390 to 750 nm, and its place is only rough.", "The lowest plasmon is taken as the first energy at which ε₁ rises through zero with an ε₂ under 2, or under 5 if that zero is sharp. The strongest peak of energy loss can lie far higher."], "structure": {"cell": {"a": 17.586, "b": 4.005, "c": 8.081, "beta": 103.93}, "sites": [["Y", "4i", 0.1617, 0, 0.0958], ["Y", "4i", 0.1684, 0, 0.5705], ["Y", "4i", 0.4952, 0, 0.7545], ["P", "2a", 0, 0, 0], ["P", "4i", 0.3327, 0, 0.6656], ["Se", "4i", 0.3336, 0, 0.1665], ["S", "2c", 0, 0, 0.5]], "relaxed_in": "r²SCAN", "starting_structure": "a calculated one from the Alexandria database"}, "values": {"unscreened_plasma_energy_of_free_electrons_eV": 4.43, "least_unscreened_plasma_energy_over_polarisations_eV": 3.84, "polarisation_of_plasmon_and_onset": "in the direction in which the crystal conducts best", "lowest_plasmon_eV": 1.82, "interband_onset_eV": null, "width_of_clear_window_above_plasmon_eV": 0.44, "reflectance_percent": {"450 nm": 23, "550 nm": 14, "633 nm": 6, "650 nm": 7}, "permittivity_at_633_nm": {"ε1": 1.6, "ε2": 1.3}, "dip_in_reflectance": {"wavelength_nm": 630, "reflectance_percent": 6}, "interband_ε2": {"0.5 eV": 4.6, "0.75 eV": 1.5, "1 eV": 6.6, "1.25 eV": 4.1, "1.5 eV": 2.0, "2 eV": 1.1, "3 eV": 5.0, "5 eV": 7.6}, "colour_CIELAB": {"L*": 44, "a*": -9, "b*": -20, "C*": 21}, "sunlight_absorbed_by_an_opaque_piece_percent": 53, "daylight_through_a_10_nm_film_percent": 81, "width_of_hyperbolic_range_eV": 0.0, "absorption_of_a_small_sphere_in_water_um2_per_um3": {"400 to 700 nm": 9.0, "700 to 1350 nm": 28}, "mean_interband_ε2_from_800_to_2500_nm": 3.6}, "ground_state": {"method": "r²SCAN", "program": "dft", "energy_above_hull_meV_per_atom": 4, "magnetic_order": "none"}, "notes_on_the_results": {"notes": ["The free electrons' plasma energy is 4.43 eV (4.8 at 39° from a, 4.6 along b and 3.8 at 25° from c). The plasmon is given for light polarised in the direction in which the crystal conducts best. With the transitions between bands, the lowest plasmon lies at 1.82 eV, where that polarisation's ε₁ rises through zero and ε₂, with the free electrons' part, is 0.98.", "Up to 8 eV, the mean ε₂ of the transitions between bands has local peaks of 7.4 at 1.1 eV and 8.3 at 5.9 eV. For light polarised in the direction in which the crystal conducts best, the ε₂ of the transitions between bands is already over 1 at 0.3 eV, the lowest energy that is looked at, so no onset is given. But it falls under 1 higher up. Counting only energies below 5 eV, it stays there longest from 1.45 eV, and that stretch ends at 2.26 eV. It stays under 1 from the plasmon up to 2.26 eV, which is a clear window of 0.44 eV.", "At 633 nm, depending on the polarisation, the reflectance runs from 3 to 12%, a contrast of 9 points.", "Between 0.5 and 5 eV, a small sphere of it in water absorbs with its most prominent peak at 1.57 eV, where its cross-section for each volume is 100 μm² per μm³ and ε is −3.4 + 1.2i for the polarisation that absorbs most. The sphere's plasmon needs ε₁ near −3.5 and a small ε₂.", "From 6.61 eV to 7.45 eV, ε₁ is negative for one polarisation and positive for another, and that is the widest of several such stretches. But to count as hyperbolic it has to be larger in size than ε₂ in both, and no such range is 0.05 eV wide. Within that stretch it comes nearest at 7.18 eV, where ε is −0.97 + 7.1i along b and 0.97 + 7.0i at 34° from c."]}, "run_times": {"this_property": ["r²SCAN single point with independent-particle optics (12 atoms, 240 k-points, 120-point k-mesh for the optics, 169 bands, k·p interpolation between the k-points): 40 s on 16 vCPUs (AMD EPYC)."]}}